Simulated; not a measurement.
{"formula": "Ba2NiMoO6", "space_group": "Fm-3m", "property": "barrier to an ion's migration", "of": {"ion": "O", "charge": -2, "mechanism": "vacancy", "path": "the easiest"}, "method": {"name": "HSE06 in a supercell, on paths from nudged elastic bands in the learned potential PET-OMat", "program": "The DFT code, with UPET 0.3.1 and ASE 3.30 for the paths", "known_error": "In our tests on 21 barriers of charged defects in insulators, nearly all of them vacancies, HSE06 missed the measured one by 0.16 eV on average and was too low in 17, where r²SCAN missed by 0.13 eV; none of those tests was on a magnet."}, "notes": ["The barrier is the least energy, above the lowest form of one isolated vacancy, at which the hops that were found join into an endless path. The energy to make the vacancy, its binding to other defects, and zero-point motion are left out.", "The potential's own figures and the size corrections come from structures that the learned potential PET-OMat relaxed and DFT didn't. The potential was trained on PBE, and has no notion of charge.", "Each energy has its own size correction, for the strain between the defect and its periodic copies, which the potential finds in a cell of 320 atoms. By a sum over point charges, the charge's interaction with its copies makes the barrier too high by about 0.5 eV divided by the static permittivity, which wasn't calculated.", "HSE06 samples the supercell's whole zone with one special k-point.", "To the potential this lattice is squeezed, with a mean pressure of 4.5 GPa, which can shift its own values. PET-OMat learned the oxides and fluorides of Mo and Ni with a Hubbard U. PET-OMat takes no spins as input, and learned mostly from parallel ones.", "The search follows a limited number of forms and hops, and can miss a lower path.", "Fixed settings of the search for hops, unless a run says otherwise: BFGS relaxes the defect's forms to 0.015 eV/Å or for 150 steps, whichever comes first. Each hop is first relaxed halfway along, in up to 5 of the roomiest ways past the atoms in between. Only hops that may bear on a barrier, and a few more, get a band, by one of those ways. Another way gets one only if its middle lies below that band's top, so a lower way can be missed. A band starts with 5 to 9 images between its ends, and has springs of 1 eV/Å² and the improved tangent. FIRE moves it to 0.3 eV/Å or for 25 steps, and then, with its top image climbing and looser limits for the others, to 0.04 eV/Å or for 80 steps. A band that passes a resting place is split there. A top image that hasn't settled is then moved on its own, by BFGS. A hop is given up if its ends relax to other places, if over 0.12 eV/Å is left on its top image, or if an atom jumps over 2.2 Å between images. In a larger cell BFGS relaxes each form and saddle to 0.01 eV/Å or for 110 steps, with a saddle kept from moving along its unstable mode, or along its band if none is found. It counts as lost there if its fastest atom's distance to one of its 4 nearest neighbours changes by over 0.3 Å. Any band still running 120 minutes into the search is stopped, and so is any relaxation at 180 minutes.", "Fixed settings of the denser bands in PET-OMat: up to 12 hops that still have no saddle, and may decide the easiest path or the barrier that was asked for, get such bands from two starts, and keep the lower. Those have 7 to 35 images between their ends, whatever number the run has set, and springs of 5 eV/Å². FIRE moves them whole for up to 250 steps, and only then do their top images climb, by BFGS. They are given up 220 minutes into the search, and in this potential the search's other two limits on time are 180 minutes longer than usual.", "Fixed settings of DFT's correction of a hop: it takes up to 10 quasi-Newton steps, which start from the potential's force constants and move no atom over 0.2 Å. They end once the next is predicted to change the energy by under 0.02 eV, or 0.06 after the last that is allowed, and that change is added. A saddle whose first forces reach 0.15 eV/Å (rms) is also tested by a step off it, if any step is left. HSE06 takes its own such steps after the semilocal functional's, from that one's geometry and force constants wherever it has settled the cell.", "The remaining notes are on the crystal's structure and ground state.", "In our tests on oxides of divalent Mn or Ni, the gap in r²SCAN with a U was mostly too narrow, by up to 1.8 eV.", "r²SCAN+U can choose the wrong magnetic order, or give one to a crystal that really has none."], "values": {"barrier_eV": 1.26, "path_crosses_the_crystal": "in all three directions", "hops_calculated_in_DFT": [{"between": "two O sites", "length_Å": 2.98, "direction": "along ⟨110⟩", "saddle_above_the_lowest_form_eV": 1.26}], "neighbours_of_the_moving_ion": {"at_the_limiting_saddle": "1 Ni at 1.80 Å and 2 Ba at 2.44 Å", "nearest_other_atom_there": "O at 2.81 Å", "nearest_Ni_there_had_they_not_moved": "1.61 Å", "nearest_Ni_when_it_is_on_its_lattice_site": "1 at 2.11 Å"}, "size_correction_in_the_barrier_eV": -0.04, "by_the_learned_potential_alone": {"barrier_eV": 1.6, "energies_along_the_limiting_hop_without_size_correction_eV": [0.0, 0.42, 1.28, 1.65, 1.26, 0.42, 0.01], "limiting_hop_bows_by_Å": 0.2}}, "structure": {"cell": {"a": 8.068}, "sites": [["Ba", "8c", 0.25, 0.25, 0.25], ["Ni", "4a", 0, 0, 0], ["Mo", "4b", 0.5, 0.5, 0.5], ["O", "24e", 0.2613, 0, 0]], "relaxed_in": "r²SCAN+U (U = 2.4 eV on Ni and 2.7 eV on Mo)", "starting_structure": "a measured one from the Crystallography Open Database"}, "ground_state": {"method": "r²SCAN+U", "program": "dft", "energy_above_hull_meV_per_atom": 0, "magnetic_order": "antiferromagnetic"}, "notes_on_the_results": {"notes": ["The supercell has 80 atoms and repeats every 11.4 Å, with the crystal's lattice held. The vacancy is made by removing O²⁻, against a uniform background charge, so no polaron goes with it. The lattice is r²SCAN+U's, and HSE06's own could give another barrier. The potential has no notion of charge, so its own energies may be those of another charge.", "The path also needs 1 other kind of hop, with a lower saddle, which this calculation left to the potential.", "For comparison, r²SCAN+U by the DFT code puts the limiting saddle 1.44 eV above the same form of the vacancy, with the same correction for the cell's size, where HSE06 has 1.26.", "The supercell's net moment is 0.0 μB with the vacancy at rest, and 0.0 at the saddle. Each was started from one pattern of spins, and other states of the spins or orbitals, which weren't searched, could shift the barrier.", "On the vacancy as r²SCAN+U had relaxed it, HSE06 found forces of 0.35 eV/Å (rms), and took 1 step, which moved atoms by up to 0.02 Å. On the saddle as r²SCAN+U had relaxed it, HSE06 found forces of 0.36 eV/Å (rms), and took 1 step, which moved atoms by up to 0.03 Å.", "Of 5 candidate hops, the potential has a finished band for 2. With no correction for the cell's size, it has the limiting hop's top at 1.65 eV. The lowest hop that this calculation left to the potential is one of 2.72 Å along ⟨110⟩, with its top at 0.48 eV. Those with no finished band include one of 4.04 Å along ⟨100⟩, whose roughly relaxed middle lies at 3.97 eV.", "In the supercell the potential has 1.65 eV for the saddle that limits its own easiest path, and on the same structures, with no atom moved, a second potential, MACE-MPA-0, has 1.60 eV."]}, "run_times": {"this_property": ["PBEsol+U single point (20 atoms, 16 k-points, spin-polarised): 4 s on 4 vCPUs (AMD EPYC 9R45).", "HSE06 single point, 7 runs (spin-polarised): from 19 s (20 atoms, 16 k-points) to 1.8 min (79 atoms, 1 k-point, charged cell) on 16 vCPUs, summing to 8.6 min.", "r²SCAN+U single point, 6 runs (spin-polarised): from 8 s (20 atoms, 16 k-points) to 58 s (79 atoms, 1 k-point, charged cell) on 4 vCPUs, summing to 4.3 min.", "The learned potential PET-OMat, relaxations and nudged elastic bands for a vacancy's hops, then single points of the smaller cell in MACE-MPA-0 (79 atoms, at least 2 paths, minima and saddles relaxed again with 319 atoms): 2.7 min on 16 vCPUs (AMD EPYC).", "The learned potential PET-OMat, finite-difference Hessian to precondition DFT's steps, 2 runs (79 atoms): 67 to 68 s each on 4 vCPUs (AMD EPYC).", "Together these used 3.4 vCPU-hours."]}}